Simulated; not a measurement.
{"subject": "Segregation of Si in place of Ti to the (113) twin boundary of TiSi2 (C54)", "series": ["Guests in place of Ti at the (113) twin boundary of TiSi2 (C54), in which the guest changes", "Si in place of Ti at the grain boundaries of TiSi2 (C54), in which the boundary changes"], "method": "Plane-wave PAW r²SCAN, at a cutoff of 360 eV, with no spin–orbit coupling, zero-point energy or entropy. The periodic cell has 144 sites and one guest for every 0.72 nm² of the boundary, 8.3 Å from its images. Its size is fixed, and its second boundary, whose atoms are held, is 14.3 Å away. The learned potential PET-MAD proposed forms at the boundary from 43 starts. r²SCAN relaxed 6 of those forms, mostly the likeliest to be lowest. The perfect crystal, in a cell of 96 sites, was searched likewise. A guest beside a vacancy wasn't tried, and a large one may lie lower there. Relaxations ran to 0.015 eV/Å, looser than the program's default, on 5 k-points with a Gaussian smearing of 0.25 eV. Each energy is a single point on 28 k-points, at a smearing of 0.15 eV, with a search for lower electronic states, extrapolated to no smearing. In those the program solves a few k-points and interpolates to the rest, which isn't its default, and the search's trials take a coarser mesh. The other cells' meshes are about as dense. The other methods are such single points on r²SCAN's lowest structures, scaled to their own volume of TiSi2: PBEsol (330 eV, lengths × 0.996) and RPBE (330 eV, lengths × 1.0114). Neighbours are an element's atoms up to 1.25 times as far as its nearest. A Bader charge is left out where the program warned that the basins are ill-defined. A segregation energy is a form's energy less that of the guest's lowest form in the perfect crystal, so a negative one means that the boundary binds it. Whether the guest would dissolve or precipitate isn't tested.", "known_errors": "In our tests on 6 cases in conducting compounds, twice the area moved the lowest segregation energy by 0.03 eV on average (3% of the mean size, and at most 0.05 eV), and the change in the work of separation by 0.02 eV on average (2% of the mean size, and at most 0.03 eV). Harder searches on other potentials found a form over 0.05 eV lower, in the bulk or at the boundary, in 1 of 20 random cases, and on the faces in 1 of 20. The wider cells were of NiAl, RuAl and TiN, the searches were in those, ZrN and TaN, and neither had a silicide or an antisite.", "lab_check": "Too few measurements could be compared to pass or fail our segregation energies in conducting compounds. Against the only one, a loosely measured free energy in NiAl, r²SCAN bound the guest too strongly, by 438% of the measured size.", "clean_boundary": {"method": "r²SCAN", "crystal": "C54", "disorientation_deg": 68.98, "energy_J_m2": 1.369, "excess_volume_A": 0.21, "work_of_separation_J_m2": 2.84, "roomiest_hole_radius_A": 2.13, "roomiest_hole_radius_in_the_bulk_A": 1.74, "repeat_in_coincidence_cells": 1, "found_by": "A search of 7,218 trials on interatomic potentials, ranked by the learned PET-MAD, varied the grains' slide, the boundary's number of atoms and its repeat, at the crystal's composition. r²SCAN relaxed the lowest candidates, and this is the lowest of those that ended soundly, or the simplest that ties with it. Another form lies within 3% of its energy."}, "in_the_perfect_crystal": [{"form": "in place of Ti", "r²SCAN": {"site_without_the_guest": {"neighbours": "10 Si at a mean 2.67 Å and 4 Ti at a mean 3.19 Å", "Voronoi_volume_A3": 14.0}, "guest_off_that_site_A": 0.53, "guest_to_neighbours_A": {"Si": [2.45, 2.5, 2.5, 2.65, 2.67, 2.7, 2.75], "Ti": [2.82, 2.86]}, "guest_Voronoi_volume_A3": 14.7, "largest_move_of_the_host_A": 0.26, "guest_Bader_charge_e": -0.05}}], "at_the_boundary": [{"form": "in place of Ti, 0.3 Å from the plane", "such_places_per_nm2": 2.79, "r²SCAN": {"site_without_the_guest": {"neighbours": "8 Si at a mean 2.63 Å and 4 Ti at a mean 3.24 Å", "Voronoi_volume_A3": 15.1}, "guest_off_that_site_A": 1.39, "guest_to_neighbours_A": {"Si": [2.51, 2.57, 2.57, 2.58, 2.67, 2.96], "Ti": [2.68, 2.69, 2.92]}, "guest_Voronoi_volume_A3": 15.7, "largest_move_of_the_host_A": 1.08, "guest_Bader_charge_e": -0.27, "segregation_energy_eV": -2.35}}, {"form": "in place of Ti, 0.3 Å from the plane (the roomiest site)", "such_places_per_nm2": 2.79, "r²SCAN": {"site_without_the_guest": {"neighbours": "8 Si at a mean 2.66 Å and 5 Ti at a mean 3.24 Å", "Voronoi_volume_A3": 15.9}, "guest_off_that_site_A": 1.1, "guest_to_neighbours_A": {"Si": [2.4, 2.44, 2.49, 2.93, 2.95], "Ti": [2.49, 2.76, 3.01, 3.04]}, "guest_Voronoi_volume_A3": 15.7, "largest_move_of_the_host_A": 0.33, "guest_Bader_charge_e": -0.34, "segregation_energy_eV": -1.78}}, {"form": "off its site, 0.5 Å from the plane, with one Ti site left empty 2.9 Å away", "such_places_per_nm2": 2.79, "r²SCAN": {"site_without_the_guest": {"neighbours": "10 Si at a mean 2.67 Å and 3 Ti at a mean 3.16 Å", "Voronoi_volume_A3": 14.3}, "guest_off_that_site_A": 2.9, "guest_to_neighbours_A": {"Si": [2.3, 2.34, 2.36, 2.51, 2.54], "Ti": [2.65, 2.78, 2.88]}, "guest_Voronoi_volume_A3": 14.2, "largest_move_of_the_host_A": 1.28, "segregation_energy_eV": -1.64}}, {"form": "in place of Ti, 1.0 Å from the plane", "such_places_per_nm2": 2.79, "r²SCAN": {"site_without_the_guest": {"neighbours": "10 Si at a mean 2.72 Å and 4 Ti at a mean 3.29 Å", "Voronoi_volume_A3": 15.3}, "guest_off_that_site_A": 0.61, "guest_to_neighbours_A": {"Si": [2.35, 2.49, 2.53, 2.6, 2.65], "Ti": [2.85, 3.07, 3.11]}, "guest_Voronoi_volume_A3": 16.2, "largest_move_of_the_host_A": 0.54, "guest_Bader_charge_e": -0.18, "segregation_energy_eV": -1.06}}, {"form": "off its site, 0.4 Å from the plane, with one Ti site (the tightest) left empty 2.9 Å away", "such_places_per_nm2": 2.79, "r²SCAN": {"site_without_the_guest": {"neighbours": "10 Si at a mean 2.65 Å and 4 Ti at a mean 3.19 Å", "Voronoi_volume_A3": 13.8}, "guest_off_that_site_A": 2.94, "guest_to_neighbours_A": {"Si": [2.28, 2.29, 2.38, 2.58, 2.64], "Ti": [2.54, 2.69, 2.79]}, "guest_Voronoi_volume_A3": 14.0, "largest_move_of_the_host_A": 1.36, "guest_Bader_charge_e": -0.34, "segregation_energy_eV": -1.06}}, {"form": "in place of Ti, 3.5 Å from the plane", "such_places_per_nm2": 2.79, "r²SCAN": {"site_without_the_guest": {"neighbours": "10 Si at a mean 2.67 Å and 4 Ti at a mean 3.21 Å", "Voronoi_volume_A3": 14.0}, "guest_off_that_site_A": 0.49, "guest_to_neighbours_A": {"Si": [2.31, 2.42, 2.43, 2.69, 2.76], "Ti": [2.81, 2.96, 3.33]}, "guest_Voronoi_volume_A3": 14.8, "largest_move_of_the_host_A": 0.47, "guest_Bader_charge_e": -0.14, "segregation_energy_eV": -0.68}}], "lowest_form": {"segregation_energy_eV": {"r²SCAN": -2.35, "PBEsol": -2.15, "RPBE": -2.1}, "agreement": "The methods agree on the sign. In r²SCAN, PBEsol and RPBE the boundary binds the guest. They span 0.25 eV, or 11% of the largest."}, "cohesion": {"method": "The cell is parted at a weak cut, though not the weakest, by 13 Å of vacuum, with a dipole correction, and relaxed. The change in the work of separation is the guest's energy on the faces less that in its lowest form at the boundary (Rice and Wang's measure), so a positive one strengthens it and a negative one embrittles it. This is ideal brittle parting, with no plasticity, and it matters only as far as the guest gathers there. r²SCAN relaxed 3 of the potential's forms on the faces.", "lab_check": "Too few measurements could be compared to pass or fail our changes to cohesion in conducting compounds. r²SCAN had the right sign for 0 of 2 guests that mechanical tests find to strengthen NiAl's boundaries, or for 2 of 2 with the guest left where the cut finds it. No other compound was checked.", "doubts": ["Some of these results are doubtful; see the notes after them."], "with_the_guest_in_its_lowest_form_on_or_just_under_either_face": {"form": "0.2 Å beneath the outermost plane of a face that ends in Si, with one Ti site left empty 2.8 Å away", "r²SCAN": {"site_without_the_guest": {"neighbours": "6 Si at a mean 2.63 Å and 2 Ti at a mean 3.12 Å"}, "guest_off_that_site_A": 2.82, "guest_to_neighbours_A": {"Si": [2.3, 2.39, 2.43], "Ti": [2.55, 2.8]}, "largest_move_of_the_host_A": 0.45, "guest_Bader_charge_e": -0.35, "change_in_work_function_eV": 0.34, "segregation_energy_eV": -4.29}, "change_in_work_of_separation_eV_per_guest": {"r²SCAN": -1.94, "PBEsol": -1.89, "RPBE": -1.85}, "at_this_coverage": {"r²SCAN": {"J_m2": -0.43, "percent_of_the_clean_work": -15.3}}, "agreement": "The methods agree on the sign. In r²SCAN, PBEsol and RPBE it lowers the work of this parting, which may not be the easiest. They span 0.09 eV, or 5% of the largest."}, "with_the_guest_left_where_that_cut_finds_it": {"form": "in place of Ti, 1.3 Å beneath the outermost plane of a face that ends in Si, though open to the vacuum", "r²SCAN": {"site_without_the_guest": {"neighbours": "7 Si at a mean 2.66 Å and 3 Ti at a mean 3.19 Å"}, "guest_off_that_site_A": 0.31, "guest_to_neighbours_A": {"Si": [2.41, 2.44, 2.5, 2.59, 2.77, 2.78], "Ti": [2.86, 3.16, 3.33]}, "largest_move_of_the_host_A": 0.38, "guest_Bader_charge_e": -0.16, "change_in_work_function_eV": -0.15, "segregation_energy_eV": -2.78}, "change_in_work_of_separation_eV_per_guest": {"r²SCAN": -0.43, "PBEsol": -0.5, "RPBE": -0.43}, "at_this_coverage": {"r²SCAN": {"J_m2": -0.1, "percent_of_the_clean_work": -3.4}}, "agreement": "The methods agree on the sign. In r²SCAN, PBEsol and RPBE it lowers the work of this parting, which isn't the easiest. They span 0.07 eV, or 14% of the largest."}, "notes_on_the_results": {"doubts": ["So its faces are metastable, and the value of a guest that disturbs them is unsure by up to about 0.5 eV."]}}, "structure": {"about": "The lowest form at the boundary, relaxed in r²SCAN, in Å, from the guest outwards. The boundary is normal to z.", "cell": [[9.515, 0.0, 0.0], [3.6, 7.522, 0.0], [0.0, 0.0, 28.52]], "atoms": "Si 0.00 0.00 0.00; Si -2.22 1.19 -0.04; Si 1.05 1.89 1.38; Si 2.09 -1.19 0.91; Si -1.38 -1.60 -1.47; Si 1.10 1.71 -1.73; Ti -0.18 -2.11 1.64; Ti -1.22 0.76 2.28; Ti -1.33 0.75 -2.49; Si -2.52 -1.15 1.04; Si 1.09 -0.42 3.08; Si 3.31 0.58 -0.23; Si -1.15 3.11 0.98; Si -1.12 3.03 -1.33; Si 1.08 -0.32 -3.33; Si 1.07 -2.62 -2.40; Ti -3.87 -0.44 -0.95; Si 3.47 -1.68 -1.53; Ti 3.45 0.70 2.24; Ti 2.27 -3.54 -0.20; Ti -2.52 -3.47 -0.20; Si -1.34 -1.53 3.84; Ti 3.47 0.78 -2.67; Si -1.34 -1.44 -4.11; Si 3.35 2.98 0.93; Ti 1.05 1.97 4.01; Si -3.74 1.92 -1.96; Si -0.10 2.51 -3.98; Si 2.25 -3.34 2.44; Si -1.37 3.09 3.37; Si -3.69 -0.40 3.07; Si -2.51 -3.32 2.46; Si 3.58 3.03 -1.32; Si -1.28 0.79 4.83; Si -3.68 -0.35 -3.46; Si -3.77 -2.59 -2.39; Si 3.40 -1.54 3.82; Ti 2.20 3.72 -3.20; Si 2.17 1.48 -4.76; Ti 1.06 -2.66 4.62; Si 3.36 -1.43 -4.14; Ti -2.52 3.72 -3.24; Ti -0.15 0.31 -5.53; Si -2.54 1.46 -4.74; Ti -4.96 -2.04 1.59; Si 3.39 3.08 3.33; Ti 1.02 -2.58 -4.95; Si 1.02 -0.31 5.59; Ti -3.70 1.97 4.03; Si 3.48 0.79 4.81; Si 5.61 1.92 1.50; Ti -3.70 -2.65 4.63; Si 4.62 2.59 -4.05; Ti -1.34 -1.45 6.38; Si -0.15 2.60 6.18; Ti -3.73 -2.61 -4.95; Si -3.74 -0.30 5.58; Si 2.25 -0.83 -6.32; Si -2.51 -0.83 -6.30; Si 2.26 3.71 5.45; Si -1.33 -3.74 -5.75; Si -0.19 2.67 -6.50; Si -2.50 3.72 5.46; Ti 4.60 0.32 -5.55; Si -0.20 -1.93 -7.09; Ti 3.42 -1.45 6.37; Ti 2.25 1.45 6.96; Ti -2.51 1.45 6.96; Si 1.06 -2.61 7.17; Si -0.11 0.30 7.75; Ti 2.21 1.54 -7.31; Ti -2.54 1.52 -7.30; Si -0.14 0.39 -8.09; Si 4.59 2.60 6.17; Si 4.57 2.67 -6.53; Si -3.70 -2.61 7.17; Ti 2.20 -3.09 -7.89; Si 2.20 -0.82 8.50; Ti -2.56 -3.09 -7.88; Si -4.96 -1.93 -7.08; Si -1.38 -3.71 7.95; Si -2.56 -0.81 8.50; Si 4.65 0.30 7.75; Si 2.19 -0.72 -8.81; Ti -0.13 2.65 8.72; Si -6.09 -3.74 -5.76; Si -2.57 -0.72 -8.80; Si 4.62 0.38 -8.10; Si -1.32 3.29 -8.66; Ti -0.16 -1.96 9.32; Si 0.99 2.20 -9.44; Ti -0.21 -1.88 -9.63; Si 2.27 1.49 9.50; Si 3.43 3.29 -8.67; Si -2.48 1.49 9.51; Ti 4.63 2.65 8.71; Si -0.18 0.41 10.27; Ti -1.36 1.01 -10.26; Si -6.14 -3.71 7.95; Ti -4.91 -1.96 9.32; Si 2.25 -3.12 10.13; Ti 3.40 1.01 -10.27; Si -2.51 -3.13 10.13; Si 1.05 -0.12 -10.92; Ti -4.97 -1.88 -9.63; Si 2.18 -2.97 -10.43; Si -2.57 -2.97 -10.42; Si 4.58 0.41 10.27; Si 5.74 2.20 -9.44; Ti 2.25 -0.78 11.04; Ti -2.51 -0.78 11.04; Si -1.36 3.29 10.85; Si -3.71 -0.12 -10.92; Si -1.38 3.38 -11.17; Si 3.40 3.29 10.85; Ti 1.05 2.19 11.65; Si -1.40 -1.17 -11.80; Si -0.14 -1.97 11.89; Si 3.38 3.38 -11.18; Ti 0.94 2.25 -11.98; Si 3.36 -1.17 -11.80; Si -1.35 1.02 12.44; Ti 0.99 -2.42 -12.61; Si 3.41 1.02 12.44; Si 0.89 -0.05 12.94; Si -4.89 -1.97 11.89; Si -1.33 1.08 -12.95; Ti 5.81 2.19 11.65; Si 2.10 -2.93 12.80; Si 1.10 0.00 -13.32; Ti -3.77 -2.42 -12.61; Si -2.65 -2.93 12.80; Si 3.42 1.08 -12.95; Ti 5.70 2.25 -11.98; Si -3.86 -0.05 12.94; Si -1.42 -3.32 -13.14; Si -3.66 0.00 -13.32; Ti -1.31 3.35 13.38; Ti -1.35 -1.12 14.08; Ti 3.45 3.35 13.38; Si 1.04 2.40 14.08; Ti 3.41 -1.12 14.08; Si -6.17 -3.32 -13.14; Si 5.80 2.40 14.08"}, "run_times": ["relaxations with the learned potential PET-MAD, which propose the guest's sites, 3 runs (96 to 144 atoms): 85 to 407 s each on 16 vCPUs (AMD EPYC, Intel Xeon).", "r²SCAN relaxation, 16 runs (96 to 144 atoms): 70 to 858 s each on 8 vCPUs (AMD EPYC).", "r²SCAN single point, with a search for lower electronic states, in the DFT code, 2 runs (96 atoms): 284 to 398 s each on 8 vCPUs (AMD EPYC).", "PBEsol stresses of the perfect crystal, for its lattice, in the DFT code (6 atoms): 76 s on 16 vCPUs (AMD EPYC).", "PBEsol single point, with a search for lower electronic states, in the DFT code, 2 runs (96 atoms): 200 to 220 s each on 8 vCPUs (AMD EPYC).", "RPBE stresses of the perfect crystal, for its lattice, in the DFT code (6 atoms): 59 s on 16 vCPUs (AMD EPYC).", "RPBE single point, with a search for lower electronic states, in the DFT code, 2 runs (96 atoms): 121 to 164 s each on 8 vCPUs (AMD EPYC, Intel Xeon).", "r²SCAN single point, with a search for lower electronic states, in the DFT code, 5 runs (144 atoms): 26 to 60 s each on one H200.", "r²SCAN relaxation, 4 runs (144 atoms): 10 to 15 s each on one H100.", "r²SCAN single point, with a search for lower electronic states, in the DFT code, 5 runs (144 atoms): 32 to 60 s each on one H100.", "PBEsol single point, with a search for lower electronic states, in the DFT code, 3 runs (144 atoms): 22 to 24 s each on one H100.", "PBEsol single point, with a search for lower electronic states, in the DFT code, 2 runs (144 atoms): 20 to 26 s each on one H200.", "RPBE single point, with a search for lower electronic states, in the DFT code, 4 runs (144 atoms): 18 to 30 s each on one H200.", "RPBE single point, with a search for lower electronic states, in the DFT code (144 atoms): 23 s on one H100."]}